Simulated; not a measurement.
{"formula": "Ba4PdP", "space_group": "P2/m", "property": "relaxed structure and formation energy", "method": {"name": "r²SCAN+rVV10", "program": "dft", "known_error": "On layered crystals in our tests, it missed measured formation enthalpies by 0.08 eV per atom and volumes by 1.9% on average. Its competing phases and elements may have used any of our builds. Put on one zero, their energies agreed within 0.13 meV per atom in nine of ten, but about one magnetic run in fifty ended in another state."}, "notes": ["A learned potential took the relaxation's first steps, and DFT finished it. No distortion of lower symmetry was looked for, except any that an order of spins or orbitals brings, so the crystal may be unstable against one.", "In our tests the cohesive energies of 22 transition metals missed by 0.4 eV per atom on average, and a compound carries its elements' errors in proportion.", "The states at the Fermi level are averaged over about 0.1 eV.", "A label such as Ba1 counts that element's sites, in the structure's order.", "The formation energy is relative to bcc Ba, fcc Pd (ferromagnetic in r²SCAN+rVV10, unlike the real metal; the moments lower that metal by about 10 meV per Pd atom) and black P (measured enthalpies usually start from red P or else from white P, which lies higher)."], "structure": {"cell": {"a": 7.79, "b": 4.574, "c": 8.009, "beta": 92.25}, "sites": [["Ba", "2m", 0.2204, 0, 0.3387], ["Ba", "2n", 0.2244, 0.5, 0.8339], ["Pd", "1a", 0, 0, 0], ["P", "1f", 0, 0.5, 0.5]], "relaxed_in": "r²SCAN+rVV10", "before_relaxation": {"source": "a calculated one from the Alexandria database", "space_group": "P2/m", "cell": {"a": 7.82, "b": 4.644, "c": 8.142, "beta": 90.47}, "sites": [["Ba", "2m", 0.2187, 0, 0.3335], ["Ba", "2n", 0.2223, 0.5, 0.8256], ["Pd", "1a", 0, 0, 0], ["P", "1f", 0, 0.5, 0.5]]}}, "values": {"formation_energy_eV_per_atom": -0.687, "cohesive_energy_eV_per_atom": 3.5, "band_gap_eV": 0.0, "states_at_fermi_level_per_eV_per_atom": 0.45, "unenhanced_sommerfeld_coefficient_mJ_per_K2_per_mol_of_atoms": 1.05, "density_g_per_cm3": 4.0, "volume_Å3_per_atom": 47.53, "magnetic_order": "antiferromagnetic", "kind_of_order_is_decided_in_this_method": true, "net_moment_μB_per_formula_unit": 0.0, "dimensions_of_bonding": 2, "is_polar": false, "nearest_neighbours_Å": {"Ba–P": 3.14, "Ba–Pd": 3.15}, "neighbours": {"Ba1": "1 Pd at 3.15 Å and 2 P at 3.17 Å", "Ba2": "1 P at 3.14 Å and 2 Pd at 3.20 Å", "Pd": "6 Ba (2 at 3.15 and 4 at 3.20 Å) [octahedron, angles 86 to 94°]", "P": "6 Ba (2 at 3.14 and 4 at 3.17 Å) [PBa₆ octahedron, angles 87 to 93°]"}, "energy_above_hull_meV_per_atom": null}, "notes_on_the_results": {"notes": ["The energy above the hull has no value, since the competing phases weren't searched for spins that no one atom holds, which could lower them too. Nor were the elements, so the formation energy may be too low. The crystal's state without spin lies at least 61 meV per atom above the hull, by our list of measured and predicted phases in the same method, and perhaps much more.", "The strongest bonds, judged by their lengths, form layers, and the shortest contact between those is Ba–Ba at 4.96 Å.", "The spin density's absolute value adds up to 1.07 μB per formula unit, and the moments within atomic spheres, without their signs, to 0.04. Before it's relaxed, this state lies 9.0 meV per atom below the one without spin. Another pattern of the spins is too close in energy to rank, so the pattern is in doubt, and with it the bands near the Fermi level. DFT often gives a metal weak moments that the real one lacks, so this one's may not be real."]}, "run_times": {"relaxation_and_ground_state": ["The learned potential PET-MAD, first guess at the structure, which DFT may not use (6 atoms): 16 s on 4 vCPUs (AMD EPYC).", "r²SCAN+rVV10 single point, 2 runs (6 atoms): 12 s (120 k-points, light settings) and 25 s (36 k-points, spin-polarised) on 4 vCPUs (AMD EPYC).", "r²SCAN+rVV10 single point (6 atoms, 120 k-points, spin-polarised, light settings): 10 s on 16 vCPUs (AMD EPYC).", "r²SCAN+rVV10 relaxation, 2 runs (6 atoms): 16 s (144 k-points, 7 steps) and 16 s (288 k-points, 4 steps) on 16 vCPUs (AMD EPYC).", "r²SCAN+rVV10 single point, 25 runs: from 14 s (6 atoms, 64 k-points, light settings) to 5.3 min (12 atoms, 160 k-points, spin-polarised) on 4 vCPUs (Intel Xeon), summing to 40 min.", "r²SCAN+rVV10 relaxation (12 atoms, 192 k-points, spin-polarised, 6 steps): 6.4 min on 16 vCPUs (Intel Xeon).", "r²SCAN+rVV10 single point with band energies (12 atoms, 192 k-points, bands at 126 k-points, spin-polarised): 2.3 min on 16 vCPUs (Intel Xeon).", "Together these used 5.3 vCPU-hours."]}}